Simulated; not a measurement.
{"subject": "β-Ga₂O₃ with Nb on 4.17% of the Ga sites (1.6×10²¹ cm⁻³)", "series": ["Dopants on 4.17% of the Ga sites of β-Ga₂O₃ (1.6×10²¹ cm⁻³)", "Nb on Ga in β-Ga₂O₃"], "host": {"name": "β-Ga₂O₃", "space_group": "C2/m", "conventional_vectors_ang": {"a": [12.256, 0.0, 0.005], "b": [0.0, 3.04, 0.0], "c": [-1.389, 0.0, 5.641]}, "about": "Its lattice was relaxed beforehand in our DFT code, with r²SCAN.", "conduction_edge_at": "Γ", "valence_edge_at": "a point 0.70 Å⁻¹ from Γ"}, "cell": {"about": "One neutral dopant in a periodic cell with the undoped lattice, so the dopants form an ordered array, all of them substitutional, with no pairs, clusters or compensating defects. It doesn't show whether so much can be dissolved, or how much of it would be active in a real sample. In particular, one neutral dopant can't form a negative DX centre by taking another's electron.", "formula": "Ga23O36Nb", "nearest_dopants_apart_ang": 8.7, "vectors_ang": [[4.74, 4.56, 5.643], [-4.74, 4.56, -5.643], [-7.517, 4.56, 5.638]]}, "structure": {"method": "r²SCAN in VASP 6.6.1 (our patched build), on a k-mesh of 3×3×3, through Γ, with our own optimiser. PBEsol first relaxed 12 starts with no symmetry in a cell of 60 atoms: the dopant on each of the 2 distinct sites, and on the best one or two, with its neighbours moved out or in, with a bond broken in either of two ways, and shaken. r²SCAN then relaxed the lowest few there, each with the symmetry that it nearly had, and the best once more with no symmetry and a bond stretched. That search was repeated in a cell of 30 atoms, where free electrons cost more, and its best form, if new, was tried too. A form with less symmetry is taken only if it's lower by about 0.03 eV. In r²SCAN, a dopant whose valence differs from the replaced atom's began with a moment, and unless one is given lost it, or was lower without it. A hybrid's own relaxation, which wasn't run, might trap a carrier that this leaves free. On a k-mesh of 4×4×4, shifted off Γ, the best form's forces were large, so it was relaxed again there. The other forms' energies are from before that, on the first mesh.", "known_error": "The search can miss a lower form for a dopant with two or more spare electrons. ", "site": "Ga 4i, beside 6 O", "point_group": "m", "keeps_the_site's_symmetry": true, "dopant's_move_ang": 0.05, "bonds_ang": ["O 2.005", "O 2.062", "O 2.062", "O 2.105", "O 2.167", "O 2.167"], "moment_bohr_magnetons": 1.66, "the_replaced_atom's_bonds_ang": ["O 1.938", "O 1.945", "O 1.945", "O 2.012", "O 2.073", "O 2.073"], "atoms_near_the_dopant_ang": ["Nb 0.000 0.000 0.000", "O 1.979 0.000 0.317", "O -0.438 1.630 1.185", "O -0.437 -1.629 1.185", "O -1.969 0.000 -0.743", "O 0.137 1.617 -1.437", "O 0.137 -1.617 -1.437", "Ga -0.027 3.082 -0.031", "Ga -0.027 -3.081 -0.031", "Ga -1.761 1.538 -2.132", "Ga -1.761 -1.538 -2.132", "O 1.066 0.000 3.146", "Ga 0.074 1.540 2.944", "Ga 0.074 -1.540 2.944", "Ga -3.298 0.000 0.587", "Ga 2.943 -1.555 0.600", "Ga 2.943 1.555 0.600", "O 2.435 0.000 -2.433", "Ga 1.468 1.536 -2.754", "Ga 1.468 -1.536 -2.754", "O -1.360 0.000 -3.262", "O 1.890 -3.039 0.323", "O 1.890 3.039 0.323", "O -2.762 0.000 2.345", "O -1.941 3.052 -0.730", "O -1.941 -3.052 -0.730"], "other_forms": [{"energy_over_it_eV": 0.74, "site": "Ga 4i, beside 4 O", "point_group": "m", "keeps_the_site's_symmetry": true, "dopant's_move_ang": 0.41, "bonds_ang": ["O 1.873", "O 1.922", "O 1.985", "O 1.985"], "moment_bohr_magnetons": 1.08}]}, "lattice_strain": {"method": "r²SCAN in VASP 6.6.1 (our patched build): the doped cell's stress, less the undoped cell's and corrected for the plane waves' cutoff and the forces left on its atoms, over the host's stiffness. This is the strain that would free the cell, to first order, averaged over the dopant's orientations. It includes the free carriers' own effect. The bands below are at the undoped lattice, and the gap's further change is the undoped host's under this strain, in r²SCAN.", "known_error": "Against measured lattices, for 17 dopants in Si, Ge, diamond, GaAs, GaSb and two oxides, the median error in the strain over the dopants' density was 0.25 Å³, or 9%, with every sign right, which passed our check. In those oxides, Nb's in SrTiO₃ was 1% too large, and Sn's in In₂O₃ 37% too small. It has no layered host. ", "mean_linear_strain_percent": 0.527, "by_axis_percent": {"along a": 0.458, "along b": 0.717, "normal to a and b": 0.405}, "linear_strain_over_the_dopants'_density_ang3": 3.32, "gap's_further_change_eV": -0.124}, "bands": {"method": "Each method is a self-consistent run in VASP 6.6.1 (our patched build) on the structure above, with a Gaussian smearing of 0.08 eV and no spin–orbit coupling. Our own script unfolds its orbitals by projecting them on the host's Bloch states. A doped cell's band edge is where most of the weight of the host's edge state has gone, so the dopant's own states may lie in the gap beyond it. Where the dopant splits degenerate states, an edge or valley is the mean of those that fold onto one k-point of the cell. Changes are from the same cell with no dopant, and an edge's own shift is against the mean potential at the cores of the host's atoms beyond the dopant's neighbours. A share on an atom is that of the weight within all the atoms' spheres. Carriers count as free where over half of their orbital (or 35%, if that gives a whole number of them) lies on the host's few states nearest the edge, or nearly all on its nearest dozen, and the edge itself holds some. Two filled orbitals that share one such state evenly count as one. The plane waves reach 430 eV, with the PAW files Ga_d_GW, Nb_sv and O_GW. The undoped host's Fermi surface for that many carriers comes from fine k-meshes of its primitive cell, in the same method, at 0 K, and gives the rigid bands' values. The unfolded band's shift and slope at one pair of k-points then give the values with the dopant, and those with the same carriers in a uniform background in its place. Those points lie away from the array's Bragg planes, on HSE06's surface for the nearest of 0.5, 1, 2 or 3 carriers in the cell. An ordered array also slows an orbital just by mixing in the host's states that it folds nearby, as a random alloy wouldn't. So the slope is divided by that which the same mixture of up to 14 of the nearest would have in the rigid bands. The Fermi level and the edges keep the array's repulsion between those states, except among nearly level ones, whose mean is taken. The optical mass is ne²/ε₀ωp², with ωp unscreened, so a measured plasma edge lies lower by about √ε∞. It has no enhancement by phonons. None of these functionals has the carriers' dynamical screening, which narrows a real doped crystal's gap, and only the hybrid has part of their exchange. The absorption edge is the lowest vertical transition that the carriers don't block, whether or not it's allowed, with no excitons or band tails. The band that holds no carriers is taken to shift as its edge does. The array folds host states near the conduction edge onto each other, and the dopant's self-consistent potential mixes them. The scattering potential is the root-mean-square matrix element between those that first become nearly level, about 1.21 eV from the edge and 0.67 Å⁻¹ apart, times the cell's volume. Where a second band is nearly level at the same wavevector, the mean includes the element with it too, which may be zero by symmetry. In the Born approximation the rate of scattering between them goes as its square. It isn't a mobility, and says nothing of scattering between other states. It's left out where the dopant mixes them strongly with further levels. Levels are from the doped cell's valence edge, and their ranges are over the k-points that were run. The dopant's own are the states with over a quarter of their weight on it, within the energies that were looked at.", "known_error": "The masses missed our check against measured plasma energies: for 10 pairs of host and dopant, HSE06's median error was 32%, and the meta-GGAs' 19 to 34%. In HSE06, Mo in In₂O₃ got no mass, and counts as a miss. P in Ge was within 1%, Sn in In₂O₃ about 10% too light, C in GaAs 45% too heavy, and Nb in SrTiO₃ 65% too light. Two labs' masses for Al in ZnO themselves differ by a factor of 1.8. The rise of the absorption edge, or of the Fermi level over the valence edge, missed our check: for 10 donors in oxides and GaN, HSE06's was always above the measured one, by a median of 0.24 eV, or 82%, and the meta-GGAs' by 0.23 to 0.29 eV. It had the right order in 39 of the 41 pairs of one lab's samples that differ by over 0.05 eV. The gap's narrowing by carriers missed our check: for Si in β-Ga₂O₃ and Zn in GaAs, HSE06 gave only about 12% of that inferred from measurements, and the meta-GGAs about 5%. Which of a dopant's carriers are bound, and its own levels, weren't checked against measurements, and one dopant in a cell can't be a mixture of charge states. Mo on 6.25% of In₂O₃'s In sites has no free electrons here in HSE06, though measured Mo-doped films have 2 to 5×10²⁰ cm⁻³. In our tests on F in ZnO and Al in Si, a cutoff of 620 eV with finer grids moved the meta-GGAs' change of gap, Fermi level and mass by at most 1%. For Al in 54 atoms of Si, a finer k-mesh moved HSE06's by 3%, 1% and under 1%. The array's shape matters. For 147 dopants in two shapes of cell, scaled to one concentration, r²SCAN's change of gap differed by a median of 0.012 eV (28% of it), and for one in ten by over 0.04 eV, or more than its own size. Between two shapes of cell, for 120 donors and acceptors in r²SCAN, the dopant's effect on the Fermi level differed by a median of 0.006 eV (2% of its depth), and for one in ten by over 0.04 eV (9%). Its effect on the mass differed by under 4% of the mass for nine in ten. ", "HSE06, a screened hybrid": {"k_mesh": "2×2×2, shifted off Γ", "spin": "It was started with a moment, and the array's moments are all parallel. An edge's level is the two spins' mean.", "outcome": "States that aren't host-like lie at the Fermi level and pin it, so each dopant gives about 0.04 free electrons to the host's conduction band, or 6.3×10¹⁹ cm⁻³. That is our estimate of what the band holds once it has one Fermi level with those states, whose own levels are held fixed. The run's coarse k-mesh counts 0.00. It's more sensitive still to the dopant's bonds, which are r²SCAN's in every method. ", "moment_bohr_magnetons": {"cell": 2.0, "in_the_dopant's_sphere": 1.51, "in_its_neighbours'": 0.02}, "undoped_gap_eV": 4.149, "gap_change_eV": 0.161, "conduction_edge": {"shift_eV": 0.15, "weight_kept_percent": 86, "on_the_dopant_percent": 5.2, "split_in_the_majority_spin_between": [{"shift_eV": -0.21, "weight_percent": 10}, {"shift_eV": 0.156, "weight_percent": 86}], "minority_spin_over_majority_eV": -0.012}, "valence_edge": {"shift_eV": -0.011, "weight_kept_percent": 96, "on_the_dopant_percent": 0.1, "minority_spin_over_majority_eV": 0.016}, "free_electrons": {"with_the_dopant": {"fermi_level_above_the_conduction_edge_eV": 0.198, "fermi_level_above_the_valence_edge_eV": 4.509, "absorption_edge's_rise_eV": 0.352}, "undoped_with_rigid_bands": {"fermi_level_above_the_conduction_edge_eV": 0.207, "absorption_edge's_rise_eV": 0.209, "optical_mass_in_electron_masses": 0.292, "optical_mass_by_axis": {"along a": 0.296, "along b": 0.296, "normal to a and b": 0.284}, "unscreened_plasma_energy_eV": 0.547, "states_at_the_fermi_level_per_eV_cm3": 4.8e+20}}, "conduction_band_at_the_level_that_one_electron_for_each_dopant_would_reach": {"slope_over_the_undoped_band's": 0.99, "with_only_the_seven_nearest_put_down_to_the_array": 0.98, "with_the_array's_own_slowing": 0.97, "weight_kept_percent": 96, "on_the_dopant_percent": 0.5, "mostly_in_its_shell": "d", "on_the_replaced_atom_when_undoped_percent": 2.1}, "scattering_potential_for_electrons_eV_ang3": 61.0, "impurity_bands_in_the_gap": [{"spin": "majority", "mean_eV": 4.03, "range_eV": [3.95, 4.07], "filled_percent": 100, "on_the_dopant_percent": 82, "on_its_neighbours_percent": 8, "can_hold_electrons": 1}], "dopant's_own_levels": [{"shell": "d", "lies": "in the gap", "spin": "majority", "mean_eV": 4.03, "range_eV": [3.99, 4.07], "filled_percent": 100, "on_the_dopant_percent": 82}, {"shell": "d", "lies": "in the conduction band", "spin": "majority", "mean_eV": 4.48, "range_eV": [4.47, 4.49], "filled_percent": 100, "on_the_dopant_percent": 79}, {"shell": "d", "lies": "in the conduction band", "spin": "majority", "mean_eV": 6.56, "range_eV": [6.45, 6.72], "filled_percent": 0, "on_the_dopant_percent": 62}, {"shell": "d", "lies": "in the conduction band", "spin": "minority", "mean_eV": 7.59, "range_eV": [7.33, 8.24], "filled_percent": 0, "on_the_dopant_percent": 52}], "energies_looked_at_eV": [-1.1, 7.8], "notes": ["The sampled k-points lie too far beyond this Fermi surface to give a mass with the dopant."]}, "r²SCAN, a meta-GGA": {"k_mesh": "4×4×4, shifted off Γ", "spin": "It was started with a moment, and the array's moments are all parallel. An edge's level is the two spins' mean.", "outcome": "States that aren't host-like lie at the Fermi level and pin it, so each dopant gives about 0.35 free electrons to the host's conduction band, or 5.6×10²⁰ cm⁻³. That is our estimate of what the band holds once it has one Fermi level with those states, whose own levels are held fixed. The run's coarse k-mesh counts 0.34. It's more sensitive still to the dopant's bonds, which are r²SCAN's in every method. ", "moment_bohr_magnetons": {"cell": 1.66, "in_the_dopant's_sphere": 1.26, "in_its_neighbours'": 0.02}, "undoped_gap_eV": 2.964, "gap_change_eV": 0.135, "conduction_edge": {"shift_eV": 0.079, "weight_kept_percent": 72, "on_the_dopant_percent": 12.0, "split_in_the_majority_spin_between": [{"shift_eV": 0.047, "weight_percent": 72}, {"shift_eV": 0.217, "weight_percent": 24}], "minority_spin_over_majority_eV": 0.064}, "valence_edge": {"shift_eV": -0.055, "weight_kept_percent": 97, "on_the_dopant_percent": 0.1, "minority_spin_over_majority_eV": 0.005}, "free_electrons": {"with_the_dopant": {"fermi_level_above_the_conduction_edge_eV": 0.775, "fermi_level_above_the_valence_edge_eV": 3.874, "absorption_edge's_rise_eV": 0.908, "optical_mass_in_electron_masses": 0.398, "unscreened_plasma_energy_eV": 1.39}, "undoped_with_rigid_bands": {"fermi_level_above_the_conduction_edge_eV": 0.778, "absorption_edge's_rise_eV": 0.779, "optical_mass_in_electron_masses": 0.379, "optical_mass_by_axis": {"along a": 0.386, "along b": 0.38, "normal to a and b": 0.371}, "unscreened_plasma_energy_eV": 1.42, "states_at_the_fermi_level_per_eV_cm3": 1.3e+21}, "rigid_bands'_change_with_spin_orbit_coupling": {"fermi_level's_depth_eV": 0.0, "optical_mass_percent": 0}}, "conduction_band_at_the_level_that_0.5_electrons_for_each_dopant_would_reach": {"slope_over_the_undoped_band's": 0.95, "with_only_the_seven_nearest_put_down_to_the_array": 0.94, "with_the_array's_own_slowing": 0.94, "weight_kept_percent": 90, "on_the_dopant_percent": 4.6, "mostly_in_its_shell": "d", "on_the_replaced_atom_when_undoped_percent": 2.2}, "dopant's_own_levels": [{"shell": "d", "lies": "in the conduction band", "spin": "majority", "mean_eV": 3.23, "range_eV": [3.17, 3.27], "filled_percent": 100, "on_the_dopant_percent": 80}, {"shell": "d", "lies": "in the conduction band", "spin": "majority", "mean_eV": 3.87, "range_eV": [3.77, 3.92], "filled_percent": 66, "on_the_dopant_percent": 75}, {"shell": "d", "lies": "in the conduction band", "spin": "majority", "mean_eV": 4.5, "range_eV": [4.39, 4.53], "filled_percent": 0, "on_the_dopant_percent": 75}, {"shell": "d", "lies": "in the conduction band", "spin": "majority", "mean_eV": 4.51, "range_eV": [4.44, 4.69], "filled_percent": 0, "on_the_dopant_percent": 75}, {"shell": "d", "lies": "in the conduction band", "spin": "minority", "mean_eV": 5.47, "range_eV": [5.13, 5.88], "filled_percent": 0, "on_the_dopant_percent": 64}], "energies_looked_at_eV": [-1.2, 6.6]}, "TASK, a meta-GGA made for band gaps": {"k_mesh": "4×4×4, shifted off Γ", "spin": "It was started with a moment, and the array's moments are all parallel. An edge's level is the two spins' mean.", "outcome": "States that aren't host-like lie at the Fermi level and pin it, so each dopant gives about 0.11 free electrons to the host's conduction band, or 1.7×10²⁰ cm⁻³. That is our estimate of what the band holds once it has one Fermi level with those states, whose own levels are held fixed. The run's coarse k-mesh counts 0.16. It's more sensitive still to the dopant's bonds, which are r²SCAN's in every method. ", "moment_bohr_magnetons": {"cell": 1.84, "in_the_dopant's_sphere": 1.47, "in_its_neighbours'": -0.08}, "undoped_gap_eV": 4.058, "gap_change_eV": 0.156, "conduction_edge": {"shift_eV": 0.112, "weight_kept_percent": 91, "on_the_dopant_percent": 2.7, "minority_spin_over_majority_eV": 0.03}, "valence_edge": {"shift_eV": -0.044, "weight_kept_percent": 98, "on_the_dopant_percent": 0.1, "minority_spin_over_majority_eV": 0.001}, "free_electrons": {"with_the_dopant": {"fermi_level_above_the_conduction_edge_eV": 0.344, "fermi_level_above_the_valence_edge_eV": 4.558, "absorption_edge's_rise_eV": 0.499}, "undoped_with_rigid_bands": {"fermi_level_above_the_conduction_edge_eV": 0.358, "absorption_edge's_rise_eV": 0.358, "optical_mass_in_electron_masses": 0.343, "optical_mass_by_axis": {"along a": 0.353, "along b": 0.343, "normal to a and b": 0.333}, "unscreened_plasma_energy_eV": 0.837, "states_at_the_fermi_level_per_eV_cm3": 7.9e+20}}, "conduction_band_at_the_level_that_0.5_electrons_for_each_dopant_would_reach": {"slope_over_the_undoped_band's": 0.96, "with_only_the_seven_nearest_put_down_to_the_array": 0.95, "with_the_array's_own_slowing": 0.94, "weight_kept_percent": 89, "on_the_dopant_percent": 4.5, "mostly_in_its_shell": "d", "on_the_replaced_atom_when_undoped_percent": 2.2}, "scattering_potential_for_electrons_eV_ang3": 62.0, "impurity_bands_in_the_gap": [{"spin": "majority", "mean_eV": 3.93, "range_eV": [3.87, 3.96], "filled_percent": 100, "on_the_dopant_percent": 82, "on_its_neighbours_percent": 8, "can_hold_electrons": 1}], "dopant's_own_levels": [{"shell": "d", "lies": "in the gap", "spin": "majority", "mean_eV": 3.93, "range_eV": [3.88, 3.96], "filled_percent": 100, "on_the_dopant_percent": 82}, {"shell": "d", "lies": "in the conduction band", "spin": "majority", "mean_eV": 4.51, "range_eV": [4.46, 4.55], "filled_percent": 84, "on_the_dopant_percent": 79}, {"shell": "d", "lies": "in the conduction band", "spin": "majority", "mean_eV": 5.16, "range_eV": [5.12, 5.18], "filled_percent": 0, "on_the_dopant_percent": 80}, {"shell": "d", "lies": "in the conduction band", "spin": "minority", "mean_eV": 6.84, "range_eV": [6.44, 7.23], "filled_percent": 0, "on_the_dopant_percent": 60}], "energies_looked_at_eV": [-1.2, 7.7], "notes": ["The sampled k-points lie too far beyond this Fermi surface to give a mass with the dopant."]}, "LAK, a meta-GGA made for gaps and bonding": {"k_mesh": "4×4×4, shifted off Γ", "spin": "It was started with a moment, and the array's moments are all parallel. An edge's level is the two spins' mean.", "outcome": "States that aren't host-like lie at the Fermi level and pin it, so each dopant gives about 0.25 free electrons to the host's conduction band, or 4.0×10²⁰ cm⁻³. That is our estimate of what the band holds once it has one Fermi level with those states, whose own levels are held fixed. The run's coarse k-mesh counts 0.22. It's more sensitive still to the dopant's bonds, which are r²SCAN's in every method. ", "moment_bohr_magnetons": {"cell": 1.78, "in_the_dopant's_sphere": 1.36, "in_its_neighbours'": 0.04}, "undoped_gap_eV": 3.243, "gap_change_eV": 0.189, "conduction_edge": {"shift_eV": 0.142, "weight_kept_percent": 66, "on_the_dopant_percent": 14.0, "split_in_the_majority_spin_between": [{"shift_eV": -0.004, "weight_percent": 30}, {"shift_eV": 0.156, "weight_percent": 66}], "minority_spin_over_majority_eV": -0.026}, "valence_edge": {"shift_eV": -0.046, "weight_kept_percent": 98, "on_the_dopant_percent": 0.1, "minority_spin_over_majority_eV": 0.007}, "free_electrons": {"with_the_dopant": {"fermi_level_above_the_conduction_edge_eV": 0.592, "fermi_level_above_the_valence_edge_eV": 4.024, "absorption_edge's_rise_eV": 0.778}, "undoped_with_rigid_bands": {"fermi_level_above_the_conduction_edge_eV": 0.628, "absorption_edge's_rise_eV": 0.627, "optical_mass_in_electron_masses": 0.361, "optical_mass_by_axis": {"along a": 0.367, "along b": 0.363, "normal to a and b": 0.354}, "unscreened_plasma_energy_eV": 1.23, "states_at_the_fermi_level_per_eV_cm3": 1.1e+21}}, "conduction_band_at_the_level_that_0.5_electrons_for_each_dopant_would_reach": {"slope_over_the_undoped_band's": 0.97, "with_only_the_seven_nearest_put_down_to_the_array": 0.96, "with_the_array's_own_slowing": 0.96, "weight_kept_percent": 94, "on_the_dopant_percent": 1.9, "mostly_in_its_shell": "d", "on_the_replaced_atom_when_undoped_percent": 2.2}, "scattering_potential_for_electrons_eV_ang3": 37.0, "impurity_bands_in_the_gap": [{"spin": "majority", "mean_eV": 3.37, "range_eV": [3.29, 3.41], "filled_percent": 100, "on_the_dopant_percent": 82, "on_its_neighbours_percent": 9, "can_hold_electrons": 1}], "dopant's_own_levels": [{"shell": "d", "lies": "in the gap", "spin": "majority", "mean_eV": 3.37, "range_eV": [3.32, 3.41], "filled_percent": 100, "on_the_dopant_percent": 82}, {"shell": "d", "lies": "in the conduction band", "spin": "majority", "mean_eV": 4.0, "range_eV": [3.95, 4.05], "filled_percent": 78, "on_the_dopant_percent": 79}, {"shell": "d", "lies": "in the conduction band", "spin": "majority", "mean_eV": 4.85, "range_eV": [4.71, 4.87], "filled_percent": 0, "on_the_dopant_percent": 77}, {"shell": "d", "lies": "in the conduction band", "spin": "majority", "mean_eV": 4.85, "range_eV": [4.78, 4.98], "filled_percent": 0, "on_the_dopant_percent": 78}, {"shell": "d", "lies": "in the conduction band", "spin": "minority", "mean_eV": 5.98, "range_eV": [5.53, 6.43], "filled_percent": 0, "on_the_dopant_percent": 62}], "energies_looked_at_eV": [-1.2, 6.9], "notes": ["The sampled k-points lie too far beyond this Fermi surface to give a mass with the dopant."]}, "agreement": "The methods disagree on the number of free carriers. At the undoped lattice the gap widens in HSE06, r²SCAN, TASK and LAK."}, "run_times": ["PBEsol relaxation of a doped cell in VASP, 24 runs (30 to 60 atoms): 117 to 1,281 s each on 8 vCPUs (AMD EPYC, Intel Xeon).", "r²SCAN relaxation of a doped cell in VASP, 15 runs (30 to 60 atoms): 662 to 3,476 s each on 32 vCPUs (AMD EPYC, Intel Xeon).", "r²SCAN stress of the doped cell in VASP, 2 runs (60 atoms): 2,313 to 2,892 s each on 32 vCPUs (AMD EPYC).", "r²SCAN stress of the undoped cell in VASP (60 atoms): 1,383 s on 32 vCPUs (AMD EPYC).", "r²SCAN bands of the doped cell in VASP (60 atoms): 2,587 s on 32 vCPUs (AMD EPYC).", "r²SCAN bands of the undoped cell in VASP (60 atoms): 841 s on 32 vCPUs (AMD EPYC).", "TASK bands of the doped cell in VASP (60 atoms): 2,162 s on 32 vCPUs (AMD EPYC).", "TASK bands of the undoped cell in VASP (60 atoms): 1,094 s on 32 vCPUs (AMD EPYC).", "LAK bands of the doped cell in VASP (60 atoms): 1,357 s on 32 vCPUs (Intel Xeon).", "LAK bands of the undoped cell in VASP (60 atoms): 1,004 s on 32 vCPUs (AMD EPYC).", "HSE06 bands of the doped cell in VASP (60 atoms): 8,891 s on 32 vCPUs (AMD EPYC).", "HSE06 bands of the undoped cell in VASP (60 atoms): 4,177 s on 32 vCPUs (AMD EPYC)."]}